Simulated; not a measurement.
{"property": "how strain changes a hop's barrier", "host": "rutile SnO2", "formula": "SnO2", "defect": "an interstitial N", "symbol": "N_i", "method": "Plane-wave PAW DFT, in a supercell of 120 sites with one k-point away from Γ, Gaussian smearing of 0.01 eV and no symmetry, at 0 K and without vibrations, dispersion or spin–orbit coupling. The starts are the lowest form and the highest saddle of the lowest path for long-range travel that a search with elastic bands had found in r²SCAN, without strain and with an older build. r²SCAN relaxed the atoms to 0.005 eV/Å without strain, and to 0.01 at each strain of the series. The saddle, to twice those forces, came from a minimum-mode search that tested its curvature and order once but not its ends, and was mostly followed by relaxations across that mode and our own Newton steps along it. HSE06 and PBEsol each moved the atoms again, without strain. Each method has its own lattice and elastic constants, and its cutoff's middle is 570 eV in r²SCAN, 510 eV in HSE06 and 510 eV in PBEsol. Each relaxed cell was searched for lower electronic states, with an open shell's net spin held. A strained one starts from the unstrained structure and magnetic order, so another form may come lower under strain. Dipoles come from the stress less the perfect supercell's, averaged over the defect's own symmetry. Charged formation energies have Kumagai and Oba's correction, with r²SCAN's static permittivity and its slope in the strain. Their dipoles take the band edge's own slope, in place of the program's estimated offset. A barrier is a plain difference of energies.", "known_error": "This kind missed its check against measurements. The main methods missed five measured migration volumes, all small, by 93% of their mean size on average. Only one was in a host with a gap, germanium, where r²SCAN has the right sign but over twice the size. No saddle's anisotropy was checked. A migration volume can depend on the supercell's size, mostly in oxides and Ge. In r²SCAN a larger supercell changed 13 of 77 migration volumes by over 10% and 0.5 Å³, with a median of 19% among those. Ten of them were among the 32 in oxides, and two among the five in Ge.", "definitions": "Strain and stress are positive in tension. The conventional cell's a lies along x and its b in the plane of x and y, and tensors are listed as xx, yy, zz, yz, xz and xy. The elastic dipole is minus the formation energy's slope in the strain, with the atoms' chemical potentials fixed. The relaxation volume is that energy's slope in the pressure, where 1 Å³ is 6.24 meV/GPa. It's the crystal's change of volume at a fixed number of sites. An atom's listed neighbours are only its nearest, and may leave out bonds that are over about a tenth longer. A charged defect's values depend on where its electrons go, and have the Fermi level tied to the valence band's top unless they name the conduction band. Where a strain splits either edge, dipoles and slopes take its mean. The barrier is the saddle's energy over the lowest form's, which needn't lie beside it, and leaves out the defect's formation. The migration dipole is the saddle's less the mean over the lowest form's orientations, and a positive migration volume means that pressure raises the barrier. Under biaxial strain the crystal is a film on the named plane with a free face, and under uniaxial stress a bar along the named direction with free sides, both by linear elasticity. Slopes are for the printed orientation under each equivalent plane or direction. The series takes at each sign the one that lowers the energy most, as if the defect could turn, and does so for the form and the saddle separately, so it gives the easiest copy of this hop, which needn't be enough for long-range travel. The barrier's slopes hold only while a strain splits the lowest form's orientations by less than kT.", "notes": ["By the search, a change of spin on the way could lower the barrier.", "Another form lay within 0.15 eV of the lowest, and could fall below it under strain.", "This charge needn't be the stable one at a given Fermi level.", "Without strain, one such path runs only along one line, or any equivalent one, and the search found none as low that spreads further.", "All the methods share a supercell and k-point that needn't have the host's symmetry. Where an unpaired electron has nearly equal orbitals to choose from, that can pick one or turn the dipole."], "host_crystal": {"space_group": "P4_2/mnm", "a_b_c_Å": {"r²SCAN": [4.76, 4.76, 3.201], "HSE06": [4.755, 4.755, 3.188], "PBEsol": [4.769, 4.769, 3.212]}, "volume_per_atom_Å3": {"r²SCAN": 12.08, "HSE06": 12.01, "PBEsol": 12.18}, "bulk_modulus_GPa": {"r²SCAN": 203, "HSE06": 206, "PBEsol": 187}, "elastic_constants_in_r²SCAN_GPa": {"C11": 255, "C12": 174, "C13": 152, "C33": 437, "C44": 100, "C66": 205}, "band_gap_eV": {"r²SCAN": 1.78, "HSE06": 2.94, "PBEsol": 0.92}, "gap_under_pressure_meV_per_GPa": {"r²SCAN": 53.5, "HSE06": 55.0, "PBEsol": 53.6}}, "lowest_form": {"charge": 1, "net_spin_μB": 2, "structure_in_r²SCAN": {"point_group_within_0.04_Å": "1", "in_words": "One N has 1 O at 1.25 Å and 2 Sn at 2.18 to 2.23 Å, and lies 0.46 Å from a site of O, which in the perfect crystal has 3 neighbours at a mean 2.06 Å. One O lies between the sites, with 1 N at 1.25 Å and 1 Sn at 2.12 Å. The host's other largest moves are Sn by 0.32 Å and Sn by 0.32 Å. The largest moments, in μB, are 0.94 on N and 0.61 on O.", "nearest_atoms_Å": ["O -0.38 0.25 -0.43", "N 0.38 -0.25 0.43", "Sn -1.06 -1.32 -1.68", "Sn -0.96 -1.28 1.81", "Sn 1.79 1.44 0.10"]}, "Bader_charges_and_volumes_in_r²SCAN": "N -0.20 e and 10.2 Å³; O -0.59 e and 9.6 Å³; the perfect host's O -1.31 e and 13.2 Å³; the perfect host's Sn +2.63 e and 9.9 Å³", "elastic_dipole_eV": {"r²SCAN": [12.2, 9.5, 15.0, -0.6, 3.4, 12.5], "HSE06": [12.6, 10.1, 15.4, -0.7, 3.3, 13.2], "PBEsol": [11.5, 8.3, 14.1, 0.0, 3.4, 11.4]}, "relaxation_volume_Å3": {"r²SCAN": 9.1, "HSE06": 9.3, "PBEsol": 9.1}, "relaxation_volume_with_the_Fermi_level_at_the_conduction_band_Å3": {"r²SCAN": 17.7, "HSE06": 18.2, "PBEsol": 17.7}}, "saddle": {"charge": 1, "net_spin_μB": 2, "structure_in_r²SCAN": {"point_group_within_0.04_Å": "2/m", "in_words": "One N lies between the sites, with 2 O at 1.84 Å. The largest moments, in μB, are 1.44 on N.", "nearest_atoms_Å": ["N 0.00 0.00 0.00", "O -1.02 1.53 0.00", "O 1.02 -1.53 0.00"]}, "Bader_charges_and_volumes_in_r²SCAN": "N -0.04 e and 9.3 Å³", "elastic_dipole_eV": {"r²SCAN": [8.5, 7.1, 6.9, 0.0, 0.0, 4.0], "HSE06": [9.0, 7.4, 6.7, 0.0, 0.0, 4.4], "PBEsol": [7.1, 6.3, 6.5, 0.0, 0.0, 3.7]}, "relaxation_volume_Å3": {"r²SCAN": 6.0, "HSE06": 6.2, "PBEsol": 5.7}, "relaxation_volume_with_the_Fermi_level_at_the_conduction_band_Å3": {"r²SCAN": 14.6, "HSE06": 15.0, "PBEsol": 14.3}}, "hop": {"largest_moves_between_its_ends": "N by (1.2, -1.1, 0.0) Å", "barrier_eV": {"r²SCAN": 1.32, "HSE06": 1.69, "PBEsol": 1.32}, "migration_dipole_eV": {"r²SCAN": [-2.3, -3.7, -8.2, 0.0, 0.0, 4.0], "HSE06": [-2.3, -3.9, -8.7, 0.0, 0.0, 4.4], "PBEsol": [-2.8, -3.6, -7.7, 0.0, 0.0, 3.7]}, "migration_volume_Å3": {"r²SCAN": -3.1, "HSE06": -3.2, "PBEsol": -3.4}, "slopes_of_the_barrier": {"meV_per_%_of_biaxial_strain": {"(0 0 1)": {"r²SCAN": 4, "HSE06": 3, "PBEsol": 10}}, "meV_per_%_of_strain_under_uniaxial_stress": {"[1 0 0]": {"r²SCAN": -10, "HSE06": -12, "PBEsol": -5}, "[0 1 0]": {"r²SCAN": 11, "HSE06": 14, "PBEsol": 9}}}, "classical_rates_with_an_assumed_prefactor_of_1e13_per_s": {"at_400_°C": {"log10_of_hops_per_s": {"r²SCAN": 3.1, "HSE06": 0.3, "PBEsol": 3.1}, "factor_at_1_GPa_of_pressure": {"r²SCAN": 1.4, "HSE06": 1.4, "PBEsol": 1.4}, "range_of_the_methods_in_decades": 2.8}}}, "agreement_of_the_methods": "Each of the defect's volumes and slopes has 3 methods. Of the 8 that aren't close to zero, they agree on every sign, and their range is a median 8% of the largest size.", "series_in_r²SCAN": {"hydrostatic_pressure": {"volume_change_%": [-1.5, 0.0, 1.5], "pressure_GPa": [3.18, 0.0, -2.92], "lowest_form": {"mean_distance_from_N_to_its_1_nearest_O_Å": [1.253, 1.252, 1.251]}, "saddle": {"mean_distance_from_N_to_its_2_nearest_O_Å": [1.839, 1.843, 1.845]}, "barrier_eV": [1.265, 1.323, 1.383]}, "biaxial_strain_on_(0 0 1)": {"strain_%": [-2.0, -1.0, 0.0, 1.0, 2.0], "stress_GPa": [-6.9, -3.34, 0.0, 3.11, 6.0], "volume_change_per_unit_strain": 1.31, "lowest_form": {"mean_distance_from_N_to_its_1_nearest_O_Å": [1.253, 1.253, 1.252, 1.253, 1.252]}, "saddle": {"mean_distance_from_N_to_its_2_nearest_O_Å": [1.838, 1.839, 1.843, 1.846, 1.85]}, "barrier_eV": [1.315, 1.319, 1.323, 1.326, 1.327]}, "uniaxial_stress_along_[1 0 0]_unless_another_is_named": {"strain_%": [-1.0, 0.0, 1.0], "stress_GPa": [-1.27, 0.0, 1.29], "volume_change_per_unit_strain": 0.26, "lowest_form": {"direction": ["[0 1 0]", null, "[1 0 0]"], "mean_distance_from_N_to_its_1_nearest_O_Å": [1.251, 1.252, 1.251]}, "saddle": {"direction": ["[0 1 0]", null, "[1 0 0]"], "mean_distance_from_N_to_its_2_nearest_O_Å": [1.838, 1.843, 1.839]}, "barrier_eV": [1.336, 1.323, 1.337]}}, "run_times": ["r²SCAN relaxation and search for lower states of the perfect supercell, in the DFT code (120 atoms): 69 s on 8 vCPUs (AMD EPYC).", "r²SCAN relaxation and search for lower states, in the DFT code (121 atoms): 431 s on 8 vCPUs (Intel Xeon).", "r²SCAN relaxations and searches for lower states under strain of the perfect supercell, in the DFT code, 4 runs (120 atoms): 148 to 257 s each on 8 vCPUs (AMD EPYC, Intel Xeon).", "r²SCAN relaxations and searches for lower states under strain, in the DFT code (121 atoms): 1,314 s on 8 vCPUs (Intel Xeon).", "r²SCAN saddle search and search for lower states, in the DFT code (121 atoms): 3,379 s on 8 vCPUs (Intel Xeon).", "r²SCAN saddle searches and searches for lower states under strain, in the DFT code (121 atoms): 2,656 s on 8 vCPUs (Intel Xeon).", "HSE06 relaxation and search for lower states of the perfect supercell, in the DFT code (120 atoms): 27 s on one H200.", "HSE06 relaxation and search for lower states, in the DFT code (121 atoms): 24 s on one H100.", "HSE06 saddle search and search for lower states, in the DFT code (121 atoms): 23 s on one H100.", "PBEsol relaxation and search for lower states of the perfect supercell, in the DFT code (120 atoms): 44 s on 8 vCPUs (AMD EPYC).", "PBEsol relaxation and search for lower states, in the DFT code (121 atoms): 148 s on 8 vCPUs (Intel Xeon).", "PBEsol saddle search and search for lower states, in the DFT code (121 atoms): 112 s on 8 vCPUs (Intel Xeon)."]}